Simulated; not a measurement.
{"formula": "Ca2Fe(PO4)2·4H2O", "space_group": "P-1", "property": "electronic permittivity and Born charges", "method": {"name": "HSE06 perturbation theory, with the ions held, on the structure from r²SCAN+U (U = 2.5 eV on Fe), in its magnetic order", "program": "dft", "known_error": "In our tests of HSE06 on 15 magnetic insulators, beside four in which it gave no value or didn't finish, the electronic permittivity was typically 6% from the measured one, and no crystal's mean error was much over 10%, except in two compounds of Eu, whose values were 20 and 51% too high, but no tested crystal was molecular or hydrogen-bonded."}, "notes": ["The indices and the reflectance, at normal incidence, hold well below the gap and above the vibrations, and the polarisability is by Clausius and Mossotti's relation. A single permittivity is a mean over directions, and the single index and the reflectance follow from the mean electronic permittivity. The principal indices are listed lowest first, and the birefringence is their spread.", "Tensors have x along a and y in the plane of a and b, and a Born tensor is that of the atom at its site's listed position, with a row for each direction of the field. An element's sites are numbered in the structure's order.", "The structure's stability wasn't tested in HSE06.", "The remaining notes are on the crystal's structure and ground state.", "In our tests on oxides, the gap in r²SCAN with a U missed measured ones by 0.5 eV on average, and was about as often too wide as too narrow.", "r²SCAN+U can choose the wrong magnetic order, or give one to a crystal that really has none."], "caution": "The crystal's structure or ground state is in some doubt; see the notes after the results.", "structure": {"cell": {"a": 5.889, "b": 6.42, "c": 6.829, "alpha": 70.37, "beta": 78.31, "gamma": 75.53}, "sites": [["Ca", "2i", 0.294, 0.3395, 0.2098], ["Fe", "1a", 0, 0, 0], ["H", "2i", 0.1795, 0.8574, 0.3761], ["H", "2i", 0.2335, 0.8275, 0.7097], ["H", "2i", 0.3225, 0.0572, 0.6758], ["H", "2i", 0.3739, 0.8353, 0.1937], ["P", "2i", 0.2267, 0.4367, 0.717], ["O", "2i", 0.0224, 0.3307, 0.873], ["O", "2i", 0.1141, 0.6874, 0.6248], ["O", "2i", 0.2396, 0.9472, 0.2337], ["O", "2i", 0.3105, 0.9044, 0.7771], ["O", "2i", 0.32, 0.3167, 0.5497], ["O", "2i", 0.4255, 0.4086, 0.847]], "relaxed_in": "r²SCAN+U (U = 2.5 eV on Fe)", "starting_structure": "a measured one from the Crystallography Open Database"}, "values": {"electronic_permittivity": 2.61, "refractive_index": 1.62, "principal_refractive_indices": [1.598, 1.611, 1.64], "birefringence": 0.041, "reflectance_below_the_gap": 0.056, "electronic_polarisability_Å3_per_formula_unit": 19.5, "electronic_permittivity_tensor": [[2.57, 0.02, -0.02], [0.02, 2.67, -0.03], [-0.02, -0.03, 2.6]], "born_charges_e": [{"site": "Ca", "mean": 2.44, "tensor": [[2.55, -0.06, 0.03], [-0.09, 2.24, 0.21], [0.08, 0.19, 2.53]]}, {"site": "Fe", "mean": 2.23, "tensor": [[2.0, 0.34, -0.12], [0.09, 2.48, -0.29], [-0.1, -0.4, 2.22]]}, {"site": "H1", "mean": 0.69, "tensor": [[0.38, 0.04, -0.13], [0.1, 0.44, -0.37], [-0.23, -0.28, 1.23]]}, {"site": "H2", "mean": 0.75, "tensor": [[0.76, 0.48, 0.2], [0.67, 1.07, 0.39], [0.19, 0.28, 0.4]]}, {"site": "H3", "mean": 0.72, "tensor": [[0.37, 0.18, -0.15], [0.19, 1.28, -0.58], [-0.13, -0.43, 0.51]]}, {"site": "H4", "mean": 0.62, "tensor": [[0.67, -0.44, -0.08], [-0.36, 0.86, 0.16], [-0.03, 0.08, 0.35]]}, {"site": "P", "mean": 3.33, "tensor": [[3.39, 0.08, -0.02], [0, 3.35, -0.01], [-0.08, 0.05, 3.25]]}, {"site": "O1", "mean": -1.76, "tensor": [[-1.85, -0.27, 0.54], [-0.24, -1.76, 0.41], [0.52, 0.39, -1.67]]}, {"site": "O2", "mean": -1.78, "tensor": [[-1.49, -0.06, 0], [-0.04, -2.24, 0.34], [-0.07, 0.4, -1.61]]}, {"site": "O3", "mean": -1.24, "tensor": [[-1.17, 0.08, -0.08], [0.05, -1.22, 0.1], [-0.02, 0.1, -1.32]]}, {"site": "O4", "mean": -1.4, "tensor": [[-1.31, -0.11, 0.15], [-0.23, -1.86, 0.01], [0.17, -0.04, -1.04]]}, {"site": "O5", "mean": -1.73, "tensor": [[-1.15, -0.09, 0.02], [-0.05, -1.99, -0.39], [0, -0.43, -2.04]]}, {"site": "O6", "mean": -1.76, "tensor": [[-2.15, 0, -0.43], [-0.05, -1.41, -0.13], [-0.35, -0.12, -1.7]]}]}, "measured": ["Measured: refractive index 1.613 (anapaite, at 589 nm, single listed index)."], "ground_state": {"method": "r²SCAN+U", "program": "dft", "energy_above_hull_meV_per_atom": 0, "magnetic_order": "ferromagnetic", "kind_of_order_is_decided_in_this_method": false}, "notes_on_the_results": {"notes": ["The remaining notes are on the crystal's structure and ground state.", "The magnetic order is undecided, since the lowest states are too close to rank with confidence."]}, "run_times": {"this_property": ["HSE06 single point (25 atoms, 12 k-points, spin-polarised): 72 s on 16 vCPUs (AMD EPYC).", "HSE06 DFPT permittivity and Born charges with their ground state (25 atoms, 12 k-points, further k-points of its own for the field's response, spin-polarised): 5.2 min on 16 vCPUs (Intel Xeon).", "Together these used 1.7 vCPU-hours."]}}